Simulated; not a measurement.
{"formula": "AgAlTeSe", "space_group": "I2_12_12_1", "property": "Seebeck coefficient against doping and temperature", "of": {"carriers": "holes"}, "method": {"name": "Boltzmann equation at a constant relaxation time, on HSE06's bands with spin–orbit coupling, as our own script fitted them to its levels and r²SCAN's", "program": "The DFT code and BoltzTraP2 26.3.1"}, "notes": ["BoltzTraP2 interpolated the bands from 138 k-points that symmetry leaves distinct, and misses further points near the edges by about 3 meV.", "Each mass is that of one parabolic band with as many holes and the same conductivity or Seebeck coefficient.", "The values without an axis are for grains of all orientations side by side.", "While one sign of carrier conducts, the coefficient depends on how the relaxation time changes with energy, and not on its length. The second set of values has scattering in proportion to the density of states, which in doped crystals missed measurements by more, nearly always falling short, and sometimes had the wrong sign.", "Doping only moves the Fermi level in the static crystal's bands, which is crude at 10²¹ per cm³. Phonon drag and polarons are left out, and whether the crystal can be so doped or so heated isn't calculated.", "The remaining notes are on the crystal's structure and ground state.", "r²SCAN+rVV10 puts Cu's and Ag's filled d levels too high, so such a compound's gap is typically 0.6 to 1.1 eV too narrow, and can close.", "With spin–orbit coupling a gap in r²SCAN+rVV10 is usually too narrow, so it needn't be nearer the real one than the gap without."], "caution": "Some of these results are doubtful; see the notes after them.", "values": {"net_doping_per_cm3": [1e+18, 1e+19, 1e+20, 1e+21], "seebeck_coefficient_microvolt_per_K": {"300 K": [461, 278, 148, 78], "600 K": [637, 441, 262, 126], "900 K": [721, 523, 330, 159]}, "seebeck_coefficient_with_scattering_by_density_of_states_microvolt_per_K": {"300 K": [338, 155, 51, -7], "600 K": [487, 292, 124, 20], "900 K": [582, 385, 198, 57]}, "seebeck_coefficient_by_axis_microvolt_per_K": {"a": {"300 K": [450, 269, 146, 84], "600 K": [636, 440, 264, 131], "900 K": [724, 527, 335, 164]}, "b": {"300 K": [486, 300, 156, 85], "600 K": [654, 457, 275, 132], "900 K": [730, 533, 339, 162]}, "c": {"300 K": [455, 271, 142, 63], "600 K": [622, 427, 248, 110], "900 K": [705, 507, 315, 146]}}, "conductivity_over_relaxation_time_1e18_per_ohm_m_s": {"300 K": [0.039, 0.37, 3.1, 23], "600 K": [0.028, 0.27, 2.6, 20], "900 K": [0.021, 0.21, 2.0, 16]}, "conductivity_over_relaxation_time_by_axis_1e18_per_ohm_m_s": {"a": {"300 K": [0.047, 0.44, 3.5, 26], "600 K": [0.032, 0.32, 3.0, 23], "900 K": [0.024, 0.24, 2.3, 19]}, "b": {"300 K": [0.03, 0.29, 2.8, 23], "600 K": [0.025, 0.25, 2.4, 20], "900 K": [0.02, 0.2, 1.9, 16]}, "c": {"300 K": [0.039, 0.37, 3.0, 20], "600 K": [0.026, 0.26, 2.3, 16], "900 K": [0.018, 0.18, 1.7, 13]}}, "fermi_level_below_the_valence_band_top_eV": {"300 K": [-0.06, 0.0, 0.08, 0.23], "600 K": [-0.22, -0.1, 0.03, 0.2], "900 K": [-0.42, -0.24, -0.06, 0.15]}, "conductivity_mass_in_electron_masses": {"300 K": [0.72, 0.76, 0.91, 1.2], "600 K": [1.0, 1.0, 1.1, 1.4], "900 K": [1.4, 1.4, 1.4, 1.7]}, "seebeck_mass_in_electron_masses": {"300 K": [0.78, 0.85, 1.3, 2.7], "600 K": [1.5, 1.5, 1.7, 2.4], "900 K": [1.9, 1.9, 2.0, 2.2]}, "highest_power_factor_over_relaxation_time_1e10_W_per_m_K2_s": {"300 K": 14, "600 K": 31, "900 K": 41}, "doping_at_that_power_factor_per_cm3": {"300 K": 1e+21, "600 K": 9e+20, "900 K": 9e+20}, "seebeck_coefficient_at_that_power_factor_microvolt_per_K": {"300 K": 78, "600 K": 134, "900 K": 167}, "with_a_coefficient_of_at_least_100_microvolt_per_K": {"highest_power_factor_over_relaxation_time_1e10_W_per_m_K2_s": {"300 K": 9.8}, "doping_at_that_power_factor_per_cm3": {"300 K": 4e+20}, "seebeck_coefficient_at_that_power_factor_microvolt_per_K": {"300 K": 100}}, "gap_of_these_bands_eV": 1.91}, "structure": {"cell": {"a": 6.078, "b": 6.281, "c": 11.382}, "sites": [["Ag", "4c", 0, 0.25, 0.1107], ["Al", "4c", 0, 0.25, 0.6164], ["Te", "4a", 0.7328, 0, 0.25], ["Se", "4b", 0.25, 0.9593, 0]], "relaxed_in": "r²SCAN+rVV10", "starting_structure": "a calculated one, made by putting other elements into a structure from the Materials Project or the Crystallography Open Database and relaxing it with the learned potential PET-OMat"}, "ground_state": {"method": "r²SCAN+rVV10", "program": "dft", "energy_above_hull_meV_per_atom": 27, "magnetic_order": "none"}, "notes_on_the_results": {"notes": ["The bands are r²SCAN's, corrected by a fit to HSE06's own levels at 42 k-points. Near the edges the fit misses a point that is left out of it by about 3 meV, on average.", "The bands have a gap of 1.91 eV, against a gap of 1.49 eV in r²SCAN with spin–orbit coupling.", "Within 0.3 eV of their top, the valence bands have maxima at Γ (one valley), at Γ (one valley, 0.10 eV lower), at a point near k = (0, 0.32, 0.99) (2 valleys, with one spin, 0.20 eV lower), at the zone-boundary point k = (0.5, 0.5, 0) (2 valleys, 0.23 eV lower) and further off at other points. Here k is in the reciprocal axes of the conventional cell. Valleys with a barrier of under 15 meV between them count as one. Where the coupling parts the spins, a valley that is named for a point may lie beside it.", "The highest power factor is sought among the dopings of 10¹⁷ to 10²¹ per cm³ that give the coefficient the carriers' own sign, and leave the Fermi level within 0.5 eV of the gap. At 300 K it is still rising at one of those limits. At 300 K its coefficient is under 100 μV/K in size, so the carriers' own conduction of heat would leave a poor thermoelectric."], "on_the_method": {"known_error": "In our only tests with gaps over 1 eV in r²SCAN, on three oxides and TiCoSb, whose gaps reach 2.2 eV, it fell short of all 14 measured coefficients, typically by a third."}}, "run_times": {"this_property": ["r²SCAN single point, 2 runs (8 atoms): 12 s (48 k-points) and 19 s (180 k-points) on 4 vCPUs (AMD EPYC).", "r²SCAN single point with band energies, 2 runs (8 atoms, 48 k-points): 9 s (bands at 4 k-points) and 21 s (bands at 76 k-points) on 4 vCPUs (AMD EPYC).", "r²SCAN+SOC single point with band energies, 3 runs (8 atoms, 48 k-points): from 22 s (bands at 38 k-points) to 25 s (bands at 82 k-points) on 16 vCPUs (AMD EPYC), summing to 69 s.", "r²SCAN+SOC single point with band energies, 3 runs (8 atoms, 48 k-points): from 27 s (bands at 4 k-points) to 30 s (bands at 6 k-points) on 4 vCPUs (AMD EPYC), summing to 85 s.", "Gaussian-process model of a hybrid's correction to the bands, 3 runs: 1 s each on 4 vCPUs (Intel Xeon), summing to 3 s.", "HSE06+SOC single point with band energies, 2 runs (8 atoms, 16 k-points, light settings): 3.5 min (bands at 16 k-points) and 5.2 min (bands at 20 k-points) on 16 vCPUs (AMD EPYC).", "BoltzTraP2, band interpolation and Boltzmann transport (8 atoms, 10 bands, 138 irreducible k-points): 12 s on 4 vCPUs (Intel Xeon).", "BoltzTraP2, band interpolation and search for valleys (8 atoms, 10 bands, 138 irreducible k-points): 9 s on 4 vCPUs (Intel Xeon).", "Together these used 2.8 vCPU-hours."]}}